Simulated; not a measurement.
{"material": "amorphous Hf₂Si₂O₅N₂", "defect": "C in place of O", "method": "These results are calculated by density functional theory, in the hybrid HSE06 unless a key names another functional. The film is modelled by 6 periodic cells, with no surface, which were chosen from 12 for a low energy, a wide gap and few dangling bonds. First the learned potential PET-MAD-S 1.6 quenched them from the melt at about 70 K/ps, with springs to keep hot anions from pairing. r²SCAN then aged each by keeping whichever of over 100 local disturbances lowered it, and r²SCAN+rVV10 relaxed it to zero stress. Plain r²SCAN then relaxed its atoms once more. Each site is a random O atom of a cell. The film only relaxes about the defect, and isn't melted or annealed with it, so an impurity that was there during growth may be bonded otherwise. Our plane-wave PAW DFT code relaxed each charge at fixed volume and spin, first in r²SCAN (500 eV) from distorted starts and from the neighbouring charges' structures, and then in HSE06 (450 eV) from the best of those, at Γ. Spin–orbit coupling and zero-point motion are left out. Charged cells have Kumagai and Oba's correction, and vertical levels that of Gake et al., both in our own code, with the film's dielectric constants from perturbation theory in r²SCAN, at Γ in one to three of its cells.", "known_error": "In our tests, mostly on vacancies, H and main-group guests in oxides and nitrides, a site's thermodynamic level in HSE06 moved by 0.05 eV in VASP at the same structures (root mean square), by 0.2 in a cell four times as large, and by 0.2 with 60% more starts, which moved a mean of six sites by 0.1. Most hardly moved, and a few by 1 eV or more. Those starts moved HSE06's vertical levels by 0.4 eV, and formation energies in both HSE06 and r²SCAN by 0.2, apart from two sites in Si₃N₄. Where we compared them, HSE06's gaps of such cells lay from about 1.5 eV under measured ones (SiO₂ and AlN) to about 1 over (Nb₂O₅), so whether a level near an edge is in a real film's gap isn't settled.", "check_against_measurements": "We found no measured level of an identified defect in an amorphous nitride. In HSE06, eleven vertical levels in amorphous oxides were 0.9 eV from measured absorption, photoemission and detrapping energies (root mean square), which misses our bar of 0.6, though an absorption also has the attraction that these leave out. The error in a change was 1.2 eV, against 2.1 for predicting none. HSE06's thermodynamic levels in two silicate glasses failed against redox potentials in melts: under 80% of pairs were in order, and changes were worse than predicting none. A melt compensates each charge and these cells don't, and the errors follow the defect's charge, by about 1 eV for each unit.", "definitions": "A level is the Fermi level at which two relaxed charges are equal in energy, whatever barrier lies between them. A vertical level keeps the atoms of its first charge, and has no attraction between electron and hole. Each method's edges are its own highest filled and lowest empty levels of the same cell with nothing added. They can be tail states, and they and the film's own traps can lie on the miscoordinated atoms that a fast quench leaves. U is the level at which a charge gains an electron less that at which it loses one. It is given only at sites where every carrier is on or beside the defect, so its mean needn't be the difference of the mean levels. A carrier counts as spread if under about half of it lies in a sphere of 15 atoms' volume. So small a cell can't hold a shallow, hydrogen-like state. A state with no unpaired electron is spin-restricted. Each method has its own state of each charge, which is the lowest that it found, except that one with a spread carrier has to be 0.7 eV lower to count, and one with a carrier trapped elsewhere 0.5 eV. Charges that weren't tried can be lower, as the film itself can trap further carriers. A bond is any contact within 0.45 Å of the covalent radii's sum that no third atom bridges at over 80°. Formation energies have the Fermi level at the method's own valence edge, and exchange atoms with graphite and O₂ molecules. They leave out what the glass itself gained, where undoing the defect shows a gain. An atom's spin or share is that in its Voronoi cell.", "charges_tried": ["+2", "+1", "0", "−1", "−2"], "site": "5 of 6", "place_angstrom": [8.37, 9.26, 0.91], "bonds_of_the_O_that_was_there_in_r2scan": "Si at 1.66, Si at 1.69, Hf at 2.55 Å", "the_host_cells_atoms_by_number_of_bonds_in_r2scan": {"Hf": {"4": 2, "5": 2, "6": 10, "7": 6}, "N": {"3": 11, "4": 8, "5": 1}, "O": {"2": 23, "3": 24, "4": 3}, "Si": {"4": 20}}, "structure_before_relaxing_made_from_the_r2scan_host": {"lattice_angstrom": [[10.618, -0.481, -0.106], [-0.513, 11.614, -0.284], [-0.089, -0.256, 11.61]], "positions_angstrom": {"Hf1": [6.09, 10.87, 4.7], "Hf2": [5.88, 0.7, 11.68], "Hf3": [9.76, 3.67, 6.21], "Hf4": [1.76, 4.45, 9.17], "Hf5": [2.47, 8.96, 8.69], "Hf6": [9.91, 1.91, 2.24], "Hf7": [1.46, 0.13, 4.27], "Hf8": [2.86, 9.08, 4.97], "Hf9": [1.27, 7.53, 0.09], "Hf10": [4.61, 1.4, 3.72], "Hf11": [6.99, 8.47, 8.68], "Hf12": [1.08, 6.0, 3.4], "Hf13": [9.9, 6.25, 8.95], "Hf14": [1.81, 0.58, 9.73], "Hf15": [5.32, -0.4, 8.41], "Hf16": [8.43, -0.03, 9.3], "Hf17": [5.89, 6.72, 4.88], "Hf18": [1.42, 6.44, 6.51], "Hf19": [10.07, 9.62, 10.82], "Hf20": [10.38, 9.17, 7.0], "N21": [6.14, 7.63, 6.65], "N22": [10.36, 0.13, 10.39], "N23": [6.43, 0.44, 9.86], "N24": [4.68, 5.22, 5.79], "N25": [2.71, 1.22, 2.49], "N26": [1.7, 9.86, 3.48], "N27": [3.56, 3.17, 3.98], "N28": [1.33, 4.07, 2.5], "N29": [8.08, 9.82, 10.1], "N30": [0.23, 5.09, 7.69], "N31": [3.77, 3.9, 9.77], "N32": [4.62, 10.05, 6.0], "N33": [8.84, 2.13, 9.4], "N34": [4.44, 7.88, 3.98], "N35": [3.41, 7.6, 6.94], "N36": [6.13, 10.68, 0.53], "N37": [3.26, 1.52, 11.28], "N38": [-0.24, 3.24, 0.46], "N39": [10.15, 5.33, 4.83], "N40": [0.63, 1.97, 3.83], "O41": [10.26, 7.29, 3.1], "O42": [2.8, 5.41, 7.72], "O43": [8.35, 2.83, 2.98], "O44": [2.47, 7.1, 2.05], "O45": [5.02, 6.34, 1.87], "O46": [7.47, 2.22, 0.49], "O47": [5.77, 5.27, 11.04], "O48": [8.82, 7.84, 8.15], "O49": [6.4, 3.51, 9.19], "O50": [4.63, 1.17, 7.47], "O51": [4.69, 9.06, 8.51], "O52": [9.15, 0.14, 1.98], "O53": [9.87, 9.94, 2.9], "O54": [4.3, 8.8, 1.39], "O55": [5.83, 2.0, 2.27], "O56": [2.04, 4.97, 5.07], "O57": [7.78, 6.66, 4.2], "O58": [4.47, 3.91, 0.88], "O59": [8.12, 3.71, 7.21], "O60": [2.02, 1.0, 7.81], "O61": [5.23, 5.86, 8.55], "O62": [1.74, 7.43, 4.76], "O63": [2.45, 8.1, 10.43], "O64": [8.56, 4.93, 9.47], "O65": [5.99, 1.1, 5.02], "O66": [6.79, 4.5, 1.77], "O67": [2.13, 4.4, -0.09], "O68": [7.2, 9.95, 3.24], "O69": [10.13, 1.73, 6.39], "O70": [0.36, 5.96, 1.21], "O71": [1.72, 9.71, 6.63], "O72": [3.01, 10.9, 9.09], "O73": [3.08, 0.7, 5.34], "O74": [7.27, -1.31, 8.09], "O75": [9.26, 10.97, 7.5], "O76": [0.87, 5.91, 10.16], "O77": [10.39, 10.8, 5.43], "O78": [0.55, 10.12, 9.12], "O79": [3.05, 3.07, 6.58], "O80": [-0.44, 8.03, 10.62], "O81": [4.67, 10.92, 3.02], "O82": [0.99, 2.65, 9.65], "O83": [9.69, 7.99, 5.55], "O84": [0.76, 7.8, 7.92], "O85": [1.76, -0.21, 0.22], "O86": [0.51, 9.14, 1.12], "O87": [6.41, 8.04, 10.59], "O88": [8.33, -0.1, 5.69], "O89": [3.76, 11.34, 0.65], "Si90": [7.13, 2.93, 1.91], "Si91": [9.35, 6.81, 4.5], "Si92": [3.2, 1.47, 6.83], "Si93": [5.55, 5.13, 0.95], "Si94": [10.17, 1.83, 10.39], "Si95": [4.04, 7.54, 2.38], "Si96": [8.38, 10.25, 2.23], "Si97": [0.35, 9.21, 2.73], "Si98": [4.81, 8.63, 6.88], "Si99": [9.75, 0.18, 6.35], "Si100": [8.0, 3.52, 8.86], "Si101": [7.07, 9.29, 11.37], "Si102": [0.84, 4.42, 0.93], "Si103": [4.27, 6.06, 7.24], "Si104": [4.78, 10.32, 1.49], "Si105": [3.4, 3.22, 11.27], "Si106": [2.08, 2.71, 3.21], "Si107": [3.43, 4.12, 5.36], "Si108": [5.3, 4.61, 9.61], "Si109": [2.92, 0.67, 0.92], "C110": [8.37, 9.26, 0.91]}}, "gap_in_hse06_ev": 4.62, "gap_in_r2scan_ev": 3.65, "levels": [{"charges": "+2/+1", "above_valence_edge_in_hse06_ev": 2.39, "below_conduction_edge_in_hse06_ev": 2.23, "above_valence_edge_in_r2scan_ev": 1.71}, {"charges": "+1/0", "above_valence_edge_in_hse06_ev": 1.98, "below_conduction_edge_in_hse06_ev": 2.64, "above_valence_edge_in_r2scan_ev": 1.26, "notes_on_hse06": ["Here neither charge is the lowest anywhere in the gap."]}, {"charges": "0/−1", "above_valence_edge_in_hse06_ev": 1.78, "below_conduction_edge_in_hse06_ev": 2.84, "above_valence_edge_in_r2scan_ev": 1.04}, {"charges": "−1/−2", "above_valence_edge_in_hse06_ev": 2.76, "below_conduction_edge_in_hse06_ev": 1.86, "above_valence_edge_in_r2scan_ev": 2.15}, {"charges": "+2/0", "above_valence_edge_in_hse06_ev": 2.19, "below_conduction_edge_in_hse06_ev": 2.43, "above_valence_edge_in_r2scan_ev": 1.48}, {"charges": "+1/−1", "above_valence_edge_in_hse06_ev": 1.88, "below_conduction_edge_in_hse06_ev": 2.74, "above_valence_edge_in_r2scan_ev": 1.15}, {"charges": "+2/−1", "above_valence_edge_in_hse06_ev": 2.05, "below_conduction_edge_in_hse06_ev": 2.57, "above_valence_edge_in_r2scan_ev": 1.33}], "vertical_levels": [{"from_charge": "+2", "to_charge": "+1", "above_valence_edge_in_hse06_ev": 3.48, "below_conduction_edge_in_hse06_ev": 1.14}, {"from_charge": "+1", "to_charge": "+2", "above_valence_edge_in_hse06_ev": 1.19, "below_conduction_edge_in_hse06_ev": 3.43}, {"from_charge": "+1", "to_charge": "0", "above_valence_edge_in_hse06_ev": 4.11, "below_conduction_edge_in_hse06_ev": 0.51}, {"from_charge": "0", "to_charge": "+1", "above_valence_edge_in_hse06_ev": 0.45, "below_conduction_edge_in_hse06_ev": 4.17}, {"from_charge": "−1", "to_charge": "0", "above_valence_edge_in_hse06_ev": 0.06, "below_conduction_edge_in_hse06_ev": 4.56}, {"from_charge": "−1", "to_charge": "−2", "above_valence_edge_in_hse06_ev": 3.79, "below_conduction_edge_in_hse06_ev": 0.83}, {"from_charge": "−2", "to_charge": "−1", "above_valence_edge_in_hse06_ev": 1.7, "below_conduction_edge_in_hse06_ev": 2.92}], "u_by_charge_in_hse06_ev": {"+1": -0.42, "0": -0.19, "−1": 0.98}, "states_in_hse06": [{"charge": "+2", "unpaired_electrons": 0, "carriers": "on or beside the defect", "lowest_of_the_charges_tried_at_fermi_levels": "below 2.05 eV", "formation_energy_in_r2scan_ev": 5.18, "correction_included_in_hse06_ev": 0.42, "bonds_of_the_added_C": "N at 1.28, Si at 1.85, Hf at 2.14 Å", "new_bonds_between_anions": ["N29–C110 at 1.28 Å"], "other_minima": [{"uncorrected_energy_over_this_in_hse06_ev": 0.76, "unpaired_electrons": 0}], "unpaired_electrons_tried_in_either_method": [0, 2], "starts": {"HSE06": 2, "r²SCAN": 14}, "largest_force_ev_per_angstrom": 0.029, "relaxed_positions_of_atoms_that_moved_over_0.15_angstrom": {"Hf2": [5.72, 0.83, 11.82], "Hf6": [9.92, 2.05, 2.36], "Hf9": [1.39, 7.45, 0.09], "Hf11": [6.75, 7.96, 8.57], "Hf13": [9.97, 6.08, 8.99], "Hf15": [5.37, -0.56, 8.42], "Hf16": [8.63, -0.24, 9.41], "Hf17": [5.85, 6.63, 4.72], "Hf19": [10.37, 9.45, 10.89], "N21": [5.92, 7.43, 6.6], "N23": [6.49, -0.24, 10.22], "N25": [2.56, 1.27, 2.5], "N29": [8.11, 9.81, 10.92], "N33": [8.77, 1.86, 9.42], "N36": [6.04, 10.83, 0.8], "N37": [3.42, 1.55, 11.33], "N40": [0.61, 2.07, 4.0], "O46": [7.29, 2.38, 0.42], "O48": [8.59, 7.44, 8.39], "O50": [4.72, 1.05, 7.52], "O51": [4.58, 8.98, 8.39], "O52": [9.05, 0.35, 2.21], "O64": [8.81, 4.63, 9.64], "O74": [7.48, -1.73, 8.4], "O76": [1.08, 5.87, 10.11], "O78": [0.64, 10.12, 8.99], "O80": [-0.32, 7.92, 10.62], "O81": [4.53, 10.88, 3.18], "O85": [1.91, -0.22, 0.14], "O87": [6.06, 8.43, 10.42], "O88": [8.21, -0.08, 5.96], "O89": [3.73, 11.44, 0.83], "Si96": [8.3, 10.4, 2.21], "Si98": [4.71, 8.58, 6.77], "Si100": [8.07, 3.37, 8.92], "Si101": [6.33, 9.92, 10.91], "Si104": [4.68, 10.36, 1.65], "C110": [8.69, 9.87, 0.48]}}, {"charge": "+1", "unpaired_electrons": 1, "carriers": "on or beside the defect", "formation_energy_in_r2scan_ev": 6.88, "correction_included_in_hse06_ev": 0.07, "bonds_of_the_added_C": "N at 1.38, Si at 1.81, Hf at 2.08 Å", "new_bonds_between_anions": ["N29–C110 at 1.38 Å"], "atoms_with_most_spin": [{"atom": "C110", "spin": 0.57}, {"atom": "N29", "spin": 0.17, "from_the_added_atom_angstrom": 1.4, "bonds": "C at 1.38, Si at 1.74, Hf at 2.18, Hf at 2.25 Å"}], "other_minima": [{"uncorrected_energy_over_this_in_hse06_ev": 0.32, "unpaired_electrons": 1}], "unpaired_electrons_tried_in_either_method": [1, 3], "starts": {"HSE06": 2, "r²SCAN": 19}, "largest_force_ev_per_angstrom": 0.03, "relaxed_positions_of_atoms_that_moved_over_0.15_angstrom": {"Hf2": [5.71, 0.83, 11.82], "Hf6": [9.91, 2.08, 2.38], "Hf11": [6.73, 8.0, 8.61], "Hf13": [9.96, 6.1, 8.99], "Hf15": [5.37, -0.56, 8.42], "Hf16": [8.62, -0.26, 9.48], "Hf17": [5.85, 6.64, 4.74], "Hf19": [10.3, 9.48, 10.93], "N21": [5.92, 7.43, 6.62], "N22": [10.48, 0.03, 10.4], "N23": [6.45, -0.21, 10.22], "N25": [2.52, 1.28, 2.51], "N29": [8.09, 9.91, 10.83], "N33": [8.78, 1.87, 9.46], "N36": [6.03, 10.86, 0.8], "N37": [3.4, 1.55, 11.34], "N40": [0.6, 2.11, 4.03], "O43": [8.29, 3.0, 2.97], "O45": [5.08, 6.48, 1.78], "O46": [7.27, 2.41, 0.44], "O48": [8.56, 7.44, 8.41], "O51": [4.57, 8.99, 8.38], "O52": [8.99, 0.41, 2.3], "O54": [4.16, 8.9, 1.4], "O59": [8.23, 3.64, 7.31], "O64": [8.8, 4.64, 9.64], "O74": [7.43, -1.71, 8.39], "O76": [1.05, 5.86, 10.12], "O78": [0.65, 10.12, 8.99], "O80": [-0.3, 7.93, 10.6], "O81": [4.52, 10.87, 3.19], "O85": [1.92, -0.24, 0.15], "O87": [5.99, 8.45, 10.44], "O88": [8.21, -0.07, 5.97], "O89": [3.73, 11.48, 0.88], "Si96": [8.3, 10.42, 2.13], "Si98": [4.71, 8.59, 6.77], "Si100": [8.08, 3.36, 8.94], "Si101": [6.36, 9.93, 10.92], "Si104": [4.68, 10.38, 1.65], "C110": [8.66, 9.82, 0.47]}}, {"charge": "0", "unpaired_electrons": 0, "carriers": "on or beside the defect", "formation_energy_in_r2scan_ev": 8.14, "bonds_of_the_added_C": "N at 1.64, Si at 1.78, Si at 1.83, Hf at 2.17 Å", "new_bonds_between_anions": ["N29–C110 at 1.64 Å"], "other_minima": [{"uncorrected_energy_over_this_in_hse06_ev": 0.33, "unpaired_electrons": 2}, {"uncorrected_energy_over_this_in_hse06_ev": 1.26, "unpaired_electrons": 0}, {"uncorrected_energy_over_this_in_hse06_ev": 1.8, "unpaired_electrons": 2, "carriers": "some trapped elsewhere in the film"}], "unpaired_electrons_tried_in_either_method": [0, 2], "starts": {"HSE06": 4, "r²SCAN": 23}, "largest_force_ev_per_angstrom": 0.022, "relaxed_positions_of_atoms_that_moved_over_0.15_angstrom": {"Hf6": [9.93, 2.11, 2.34], "Hf11": [6.89, 8.19, 8.54], "Hf16": [8.48, -0.12, 9.52], "Hf19": [10.18, 9.55, 10.92], "N25": [2.54, 1.27, 2.52], "N29": [8.1, 10.01, 10.71], "N36": [5.9, 10.62, 0.53], "N40": [0.59, 2.11, 4.01], "O52": [9.18, 0.37, 2.04], "O54": [4.1, 8.82, 1.4], "O68": [7.26, 10.14, 3.15], "O74": [7.35, -1.53, 8.37], "O87": [6.24, 8.04, 10.42], "O88": [8.2, -0.14, 5.92], "O89": [3.67, 11.44, 0.78], "Si96": [8.41, 10.44, 2.07], "Si99": [9.66, 0.14, 6.49], "Si101": [6.77, 9.18, 11.41], "Si104": [4.6, 10.32, 1.54], "C110": [8.48, 9.49, 0.51]}}, {"charge": "−1", "unpaired_electrons": 1, "carriers": "on or beside the defect", "lowest_of_the_charges_tried_at_fermi_levels": "above 2.05 eV and below 2.76 eV", "formation_energy_in_r2scan_ev": 9.18, "correction_included_in_hse06_ev": 0.12, "bonds_of_the_added_C": "Si at 1.77, Si at 1.79, Hf at 2.26 Å", "atoms_with_most_spin": [{"atom": "C110", "spin": 0.78}], "unpaired_electrons_tried_in_either_method": [1], "starts": {"HSE06": 1, "r²SCAN": 15}, "largest_force_ev_per_angstrom": 0.024, "relaxed_positions_of_atoms_that_moved_over_0.15_angstrom": {"O52": [9.09, 0.17, 2.2], "O68": [7.27, 9.91, 3.4], "C110": [8.51, 9.26, 0.83]}}, {"charge": "−2", "unpaired_electrons": 0, "lowest_of_the_charges_tried_at_fermi_levels": "above 2.76 eV", "formation_energy_in_r2scan_ev": 11.33, "correction_included_in_hse06_ev": 0.54, "bonds_of_the_added_C": "Si at 1.72, Si at 1.75, Hf at 2.12 Å", "unpaired_electrons_tried_in_either_method": [0], "starts": {"HSE06": 1, "r²SCAN": 7}, "largest_force_ev_per_angstrom": 0.013, "relaxed_positions_of_atoms_that_moved_over_0.15_angstrom": {"Hf19": [9.88, 9.58, 11.01], "O52": [9.08, 0.22, 2.29], "O68": [7.28, 9.95, 3.39], "O86": [0.7, 9.1, 1.17], "C110": [8.54, 9.22, 0.85]}}]}